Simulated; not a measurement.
{"step": "SiH2CH3* → CH3* + SiH2*", "face": "Cu(111)", "about": "Part of a network of reactions for the thermal atomic layer deposition of Cu on itself. The slab was cut from the crystal at rev-vdW-DF2's lattice (a = 3.608 Å), and is 6.2 Å thick, with its lowest 50% of atoms held. In rev-vdW-DF2's tests of this slab with Cl, CO and an adatom, a finer k-mesh than the energies' moved an energy of adsorption by up to 0.02 eV (1.4%), a wider cell (where the site was the same) by 0.03 eV (2.2%), and more held layers by 0.04 eV (3.0%), where the percentages are of those energies' mean size.", "method": "Plane-wave PAW DFT in our DFT code. rev-vdW-DF2 made the structures and vibrations, from starts that learned potentials proposed, and r²SCAN+rVV10, optB88-vdW and RPBE are single points on those structures. optB88-vdW is close kin to rev-vdW-DF2, so their agreement shows little, and RPBE has no dispersion, so it binds large fragments too weakly. A star marks what is adsorbed. Each fragment is alone in its cell on a clean face, where a film that grows is crowded and rough. Energies are electronic, with no zero-point energy unless they say so. The slab is Cu64, with its lowest 32 atoms held, in a cell of 0.90 nm² by 22.5 Å, with a dipole correction. Its k-mesh is 2×2 shifted for structures and 4×4 shifted for energies, which are extrapolated from a Gaussian smearing of 0.2 eV. Each energy had a search for lower electronic states. rev-vdW-DF2's also tested for a magnet, and the other methods have spin only where it found one. Wavenumbers are with the slab held still, so by the reduced mass the stretch of a bond to one of its atoms is too low, by up to about half where that atom is much the lighter. Reactants and products are each at their lowest found, and apart, from runs that aren't among those timed here. Atoms count as bonded within 1.22 times the sum of their covalent radii plus 0.1 Å, and hollows of different stacking aren't told apart.", "search": "The learned potential PET-MAD began 18 scans and 40 guesses with the bonds half made, and refined the lowest, which it also tried at 24 other places. Another learned potential climbed from 32 copies of the lowest tops. DFT tried 3 of the lowest paths, and a lower one may exist. Moves between sites and conformers are taken to be faster than the step. One calculator jumped between all these structures, which is the likely cause of any warning on its trajectory's energy.", "known_errors": ["Against 15 barriers of small molecules on Ru, Rh, Ir and NiAl, derived from measurements (three are those of functionals that match molecular beams, one of them RPBE), the mean absolute error was 0.41 eV (46% of the mean size) in rev-vdW-DF2, 0.50 (55%) in r²SCAN+rVV10, 0.35 (39%) in optB88-vdW and 0.16 (18%) in RPBE. On average rev-vdW-DF2 put the 7 from the gas 0.56 eV (77%) too low, the 5 splittings on the surface 0.29 eV (31%) too low and the 3 recombinations 0.28 eV (22%) too high. In rev-vdW-DF2, 29 differences between them of over 0.2 eV (0.87 on average) were 58% off, and 86% had the right sign. So rev-vdW-DF2 missed our pass mark (0.2 eV and 25%, with differences under 50% off and 85% right in sign). RPBE met it. Trends between faces are barely tested. No measured case had a halogen, a precursor or a large ligand, or was on Mo or a silicide.", "A random 162 steps were searched again on PET-MAD alone, about three times as hard and from another seed. In rev-vdW-DF2 its top was over 0.1 eV lower (about 14% of a typical barrier) in 24, and that much higher in 11. Only 10 of the lower ones were converged saddles that lead to the products, and those were at most 0.5 eV lower.", "As a test of the program alone, VASP made r²SCAN+rVV10 single points on the same structures for 1099 steps of smaller fragments without spin. Its barriers differed from our DFT code's by a mean 0.004 eV (0.6% of their mean size), and by at most 0.03."], "outcome": "The top is a saddle that was converged on DFT's forces, with a negative curvature along its mode. DFT relaxations from its two sides gave the structures before and after it. Those could stop at 0.05 eV/Å, so either may be a shelf and no true minimum.", "top_above_the_reactants_eV": {"rev-vdW-DF2": 1.33, "r²SCAN+rVV10": 1.33, "optB88-vdW": 1.35, "RPBE": 1.55, "range": "0.22 eV, 16% of their mean size (0.02 eV without RPBE)"}, "reaction_energy_eV": {"rev-vdW-DF2": 0.94, "r²SCAN+rVV10": 0.83, "optB88-vdW": 0.99, "RPBE": 1.17, "range": "0.34 eV, 35% of their mean size (0.16 eV without RPBE)", "signs": "agree"}, "rates": {"about": "By transition-state theory, at kT/h over the highest in free energy of the top and the two sides, with no tunnelling, diffusion or count of equivalent paths. Where two fragments meet, a constant is per site, and is to be multiplied by both coverages. The adsorbate's atoms vibrate harmonically on a rigid slab, with imaginary modes and those under 50 cm⁻¹ raised to that, which understates the entropy of what is loosely bound.", "°C": [200, 300, 400], "forward": {"rev-vdW-DF2_zero_point_change_to_the_top_eV": -0.06, "rev-vdW-DF2_prefactor_over_the_top_at_300_°C_per_s": "1.4e+12", "log10_rate_constant_per_s": {"rev-vdW-DF2": [-1.5, 0.9, 2.6], "r²SCAN+rVV10": [-1.4, 1.0, 2.7], "optB88-vdW": [-1.7, 0.7, 2.5], "RPBE": [-3.8, -1.0, 1.0], "range": [2.4, 2.0, 1.7], "range_without_RPBE": [0.3, 0.3, 0.2]}}, "backward": {"rev-vdW-DF2_zero_point_change_to_the_top_eV": 0.02, "rev-vdW-DF2_prefactor_over_the_top_at_300_°C_per_s": "3.5e+12", "log10_rate_constant_per_s": {"rev-vdW-DF2": [8.2, 8.9, 9.5], "r²SCAN+rVV10": [7.1, 8.0, 8.7], "optB88-vdW": [8.5, 9.2, 9.7], "RPBE": [8.3, 9.0, 9.6], "range": [1.4, 1.2, 1.0], "range_without_RPBE": [1.4, 1.2, 1.0]}}}, "in_rev-vdW-DF2": {"apart": {"SiH2CH3*": "Si to 3 Cu; H to 1 Cu (×2)", "CH3*": "C to 3 Cu", "SiH2*": "Si to 3 Cu; H to 1 Cu"}, "along_the_path": {"before": {"eV_against_the_top_on_the_structures_mesh": -1.31, "parting_C1–Si5_Å": 1.89, "bonded": "Si to 3 Cu; H to 1 Cu"}, "top": {"eV_against_the_top_on_the_structures_mesh": 0.0, "parting_C1–Si5_Å": 2.79, "bonded": "C to 1 Cu; Si to 3 Cu; H to 1 Cu"}, "after": {"eV_against_the_top_on_the_structures_mesh": -0.32, "parting_C1–Si5_Å": 4.1, "bonded": "C to 3 Cu; Si to 3 Cu; H to 1 Cu"}}, "at_the_top": {"bonds_to_the_slab_Å": {"C1–Cu(s)": [2.08], "Si5–Cu(s)": [2.22, 2.34, 2.35], "H7–Cu(s)": [1.76]}, "own_bonds_Å": {"C1–H2": 1.12, "C1–H3": 1.1, "C1–H4": 1.1, "Si5–H6": 1.5, "Si5–H7": 1.6}, "bader_charge_e": -0.06, "bader_charges_e": {"C1": -0.29, "H2": -0.01, "H3": 0.01, "H4": 0.02, "Si5": 1.38, "H6": -0.61, "H7": -0.57}, "work_function_eV": {"clean": 5.02, "with_it": 4.54}, "d_band_centre_of_the_bonded_atoms_when_clean_eV": -2.44, "largest_move_of_a_slab_atom_Å": 0.3, "wavenumbers_cm-1": "130i 105 146 183 207 308 355 421 429 521 635 651 1065 1173 1355 1394 1597 2104 2760 2954 3024", "structure_Å": "C1 0.00 0.00 2.09; H2 -0.63 -0.92 2.02; H3 0.87 -0.31 2.69; H4 -0.60 0.73 2.65; Si5 1.97 1.95 1.75; H6 1.73 2.13 3.21; H7 3.14 0.86 1.81; Cu(s) 0.49 0.89 0.28; Cu(s) 1.83 3.25 -0.04; Cu(s) 3.20 0.89 0.06"}}, "run_times": ["a search for a fragment's poses with the learned potential PET-MAD (71 atoms): 217 s on 16 vCPUs (Intel Xeon).", "a search for a step's saddles with the learned potential PET-MAD (71 atoms): 1,244 s on 16 vCPUs (Intel Xeon).", "rev-vdW-DF2 search for a saddle and its ends in our DFT code, with the learned potential PET-MAD choosing the steps (71 atoms): 1,339 s on 16 vCPUs (Intel Xeon).", "rev-vdW-DF2 relaxation of a slab in our DFT code (64 atoms): 33 s on 16 vCPUs (AMD EPYC).", "rev-vdW-DF2 single point on a slab in our DFT code, with a search for lower electronic states, 3 runs (64 to 71 atoms): 61 to 542 s each on 16 vCPUs (AMD EPYC, Intel Xeon).", "r²SCAN+rVV10 single point on a slab in our DFT code, with a search for lower electronic states, 2 runs (64 to 71 atoms): 156 to 221 s each on 16 vCPUs (AMD EPYC).", "optB88-vdW single point on a slab in our DFT code, with a search for lower electronic states, 2 runs (64 to 71 atoms): 51 to 73 s each on 16 vCPUs (AMD EPYC).", "RPBE single point on a slab in our DFT code, with a search for lower electronic states, 2 runs (64 to 71 atoms): 42 to 60 s each on 16 vCPUs (AMD EPYC).", "searches for saddles and their ends with a learned potential, and not DFT (71 atoms): 23 s on one shared H100.", "rev-vdW-DF2 force constants of an adsorbate by finite differences in our DFT code, 2 runs (71 atoms): 292 to 300 s each on 16 vCPUs (AMD EPYC)."]}